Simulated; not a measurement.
{"formula": "Sb2Te3", "space_group": "R-3m", "property": "a dopant's or impurity's charge states, levels and formation energy", "of": {"defect": "interstitial As"}, "series": ["Guests between the atoms in Sb2Te3 (R-3m)", "As between the atoms in different crystals"], "results": {"r²SCAN+rVV10": {"method": {"name": "r²SCAN+rVV10 supercell at one k-point, searched from several starting structures in PBEsol, corrected for its size, and set against HSE06's band edges, with the energies of the states that are stable or nearly so from a larger supercell of 95 atoms at four k-points", "program": "VASP 6.6.1 for the supercells and the alignment of the band edges, and our DFT code for the host's permittivities, gap in HSE06 and competing phases, with our own scripts for the search, the relaxations and the size correction", "known_error": "As it's run here, against 10 measured levels of interstitials (all in Si or Ge), this method was 0.08 eV off on average, or 7% of the gap (18% at worst), where guessing mid-gap is 27% off. Any that it didn't find in the gap (2) count as at its edge. That passed our mark. For impurities of all sorts it missed our pass mark in Ge, since it lacked over a fifth of the levels and it often mistook the change from one guest to another: 29 levels were 24% of the gap off on average, and mostly too high. The tests of the method as it's run here weren't blind: the calculation, and our rules for which values count, were refined after results on those cases had been seen, though nothing was fitted to them. Formation energies were checked only for 8 interstitial 3d metals in Si, and were 0.43 eV (16%) from measured ones on average, and mostly too low.", "formation_energies": "They are VASP's, all lowered by 0.02 eV, which is our DFT code's difference from it on single points at a charge of −1, each with its own elements. That is because VASP's PAW files here are lighter."}, "values": {"host_band_gap_in_HSE06_eV": 0.43, "stable_charges": [3, -1], "further_charges_may_be_stable": true, "transition_levels": [{"charges": "+3/-1", "above_valence_band_eV": 0.13, "below_conduction_band_eV": 0.3}], "formation_energy_with_fermi_level_at_valence_band_top_eV": {"+3": 1.45, "+1": 1.75, "0": 1.92, "-1": 1.97, "-3": 3.31}, "formation_energy_with_fermi_level_in_mid_gap_eV": 1.75, "growth_for_these_energies": {"favours_the_defect": "most", "chemical_potentials_from_elements_at_0_K_eV": {"As": 0.0}, "in_equilibrium_with": ["elemental As"]}}, "bader_charges": {"method": "Bader's partition of r²SCAN+rVV10's density in our DFT code, on VASP's structures and spins, in units of e. They are usually much smaller than formal charges.", "by_the_cell's_charge": {"+3": {"guest": 0.2, "nearest_neighbours": [{"element": "Te", "count": 6, "mean_charge": -0.27, "in_the_perfect_crystal": -0.34}]}, "−1": {"guest": -0.3, "nearest_neighbours": [{"element": "Sb", "count": 2, "mean_charge": 0.54, "in_the_perfect_crystal": 0.59}, {"element": "Te", "count": 1, "mean_charge": -0.23, "in_the_perfect_crystal": -0.35}]}}}, "second_code": {"method": "Our DFT code repeated the stable states in r²SCAN+rVV10 as single points on VASP's structures and spins, with its own PAW files and its own energies of the elements. It then searched each for a lower electronic state, with the spin free and the atoms held. The structures, the band edges, any change in a larger supercell and any hydrogen-like estimate are taken from the first calculation, so those aren't checked.", "levels_above_valence_band": {"(+3/−1)": {"VASP_eV": 0.13, "dft_eV": 0.13, "difference_as_percent_of_the_gap": -0.7}}, "formation_energy_from_the_elements_in_mid_gap": {"VASP_eV": 1.77, "dft_eV": 1.75, "difference_as_percent": -1.2}, "search_by_charge": {"+3": "It found no state more than 0.05 eV lower.", "−1": "It found no state more than 0.05 eV lower."}}}, "HSE06": {"method": {"name": "HSE06 supercell at one k-point, with the atoms relaxed from where r²SCAN+rVV10 left them after a search in PBEsol, and corrected for its size, with r²SCAN+rVV10's changes of energy in a larger supercell of 95 atoms at four k-points", "program": "Our DFT code, after the semilocal runs in VASP 6.6.1, with our own scripts for the search, the relaxations and the size correction", "known_error": "As it's run here, against 9 measured levels of interstitials (all in Si or Ge), this method was 0.13 eV off on average, or 12% of the gap (28% at worst), where guessing mid-gap is 26% off. Any that it didn't find in the gap (2) count as at its edge. That missed our pass mark, since it lacked over a fifth of the levels. It gave no value for 1 more. For impurities of all sorts it missed our pass mark in Ge, since it lacked over a fifth of the levels and it often mistook the change from one guest to another: 30 levels were 24% of the gap off on average, and mostly too high. The tests of the method as it's run here weren't blind: the calculation, and our rules for which values count, were refined after results on those cases had been seen, though nothing was fitted to them."}, "values": {"host_band_gap_eV": 0.47, "stable_charges": [3, -1], "further_charges_may_be_stable": true, "transition_levels": [{"charges": "+3/-1", "above_valence_band_eV": 0.13, "below_conduction_band_eV": 0.34}]}}, "DD-RSH-CAM": {"method": {"name": "DD-RSH-CAM supercell at one k-point, with the atoms relaxed from where r²SCAN+rVV10 left them after a search in PBEsol, and also from where the other hybrid did, and corrected for its size, with r²SCAN+rVV10's changes of energy in a larger supercell of 95 atoms at four k-points", "program": "Our DFT code, after the semilocal runs in VASP 6.6.1, with our own scripts for the search, the relaxations and the size correction", "known_error": "As it's run here, against 9 measured levels of interstitials (all in Si or Ge), this method was 0.23 eV off on average, or 20% of the gap (54% at worst), and mostly too high, where guessing mid-gap is 26% off. Any that it didn't find in the gap (2) count as at its edge. That missed our pass mark, since it lacked over a fifth of the levels. It gave no value for 1 more. For impurities of all sorts it missed our pass mark in Ge, since it lacked over a fifth of the levels and it often mistook the change from one guest to another: 30 levels were 23% of the gap off on average, and mostly too high. The tests of the method as it's run here weren't blind: the calculation, and our rules for which values count, were refined after results on those cases had been seen, though nothing was fitted to them."}, "values": {"host_band_gap_eV": 0.28, "stable_charges": [3, -1], "further_charges_may_be_stable": true, "transition_levels": [{"charges": "+3/-1", "above_valence_band_eV": 0.04, "below_conduction_band_eV": 0.24}]}}}, "agreement": "The functionals r²SCAN+rVV10, HSE06 and DD-RSH-CAM agree that this defect can turn positive (a donor level) or negative (an acceptor level), and that it is stable at a charge of +3 and −1. A level counts here however deep it is, and needn't dope the crystal. Further charges may be stable in each. The one level that can be compared is (+3/−1): r²SCAN+rVV10, HSE06 and DD-RSH-CAM put it 30%, 28% and 14% of the way up their gaps, and differ by 16% of the gap. These results aren't independent: the hybrids start from r²SCAN+rVV10's structures and spins, or from each other's, and try no other charge, and r²SCAN+rVV10 takes HSE06's band edges.", "formation_energy_from_the_elements_in_mid_gap": {"about": "The guest comes from its element at 0 K, and any atom that it replaces returns to its own, so no compound limits their chemical potentials. The Fermi level is in the middle of HSE06's gap, and each method has its own lowest charge there. The elements have r²SCAN's structures and magnetic orders in each method, but for weak moments and moves worth under 0.05 eV, and any change that r²SCAN found in a larger supercell is added in each. Unless it's noted otherwise, the r²SCAN and rev-vdW-DF2 values are VASP's, shifted by our DFT code's difference from it on single points in r²SCAN. The HSE06 value comes from the same code and supercells as its levels, with no dispersion forces. The rev-vdW-DF2 value comes from single points in VASP on r²SCAN's structures and spins, at each charge within 0.5 eV of the lowest in r²SCAN. HSE06's and rev-vdW-DF2's formation energies haven't been checked against measurements.", "r²SCAN+rVV10": {"program": "VASP, shifted towards our DFT code", "charge": -1, "energy_eV": 1.75}, "HSE06": {"program": "our DFT code", "charge": -1, "energy_eV": 1.7, "by_charge_with_fermi_level_at_valence_band_top_eV": {"+3": 1.41, "−1": 1.93}}, "rev-vdW-DF2": {"program": "VASP, shifted towards our DFT code", "charge": -1, "energy_eV": 1.61}, "agreement": {"on_the_sign": "they agree", "spread_eV": 0.14, "spread_as_percent_of_the_mean_size": 8}}, "explaining_quantities": {"about": "These are for the first supercell, and the charges that came out stable, except those whose energy is only an estimate. Each functional relaxes from the last one's structure, and stops once it's predicted to gain under 8 meV more (16 in r²SCAN, after its first step), so distances may be a few hundredths of an Å off its own minimum, or still the last one's. One k-point can split bonds that should be equal, by as much as 6% for a soft centre in a narrow gap, and so a splitting of that size doesn't show a real distortion. A guest's move off its site may be false too. Orbitals are Kohn–Sham ones at the supercell's one k-point, which misses the band edges, and count from that functional's own valence-band top with no correction for the cell's charge, so they aren't transition levels. The nearest atoms needn't all be bonded.", "host_band_edges_on_r²SCAN+rVV10's_structure_with_the_mean_potentials_aligned": {"r²SCAN+rVV10": {"valence_band_top_eV": 0.0, "conduction_band_bottom_eV": 0.26}, "HSE06": {"valence_band_top_eV": -0.16, "conduction_band_bottom_eV": 0.27}}, "host_static_permittivity_in_r²SCAN_principal_values": [32.1, 232.4, 232.4], "r²SCAN+rVV10": {"moments_and_shares": "within VASP's atomic spheres", "by_charge": {"+3": {"nearest_atoms_Å": {"Te": [2.86, 2.87, 2.88, 2.9, 2.91, 2.91], "Sb": [3.5, 3.5]}, "largest_move_of_a_host_atom_Å": 0.33, "the_cell's_moment_μB": 0, "highest_filled_orbital": {"eV": -0.33, "percent_on_the_guest": 1}, "lowest_empty_orbital": {"eV": 0.37, "percent_on_the_guest": 12}}, "-1": {"nearest_atoms_Å": {"Te": [2.56, 3.25], "Sb": [2.7, 2.71]}, "largest_move_of_a_host_atom_Å": 1.31, "the_cell's_moment_μB": 0, "highest_filled_orbital": {"eV": -0.15, "percent_on_the_guest": 4}, "lowest_empty_orbital": {"eV": 0.37, "percent_on_the_guest": 1}}}}, "HSE06": {"moments_and_shares": "Hirshfeld's and Voronoi's, in our DFT code", "by_charge": {"+3": {"nearest_atoms_Å": {"Te": [2.85, 2.86, 2.87, 2.89, 2.9, 2.91], "Sb": [3.5, 3.51]}, "largest_move_of_a_host_atom_Å": 0.32, "the_cell's_moment_μB": 0, "highest_filled_orbital": {"eV": -0.31, "percent_on_the_guest": 1}, "lowest_empty_orbital": {"eV": 0.67, "percent_on_the_guest": 5}}, "-1": {"nearest_atoms_Å": {"Te": [2.55, 3.29], "Sb": [2.67, 2.69]}, "largest_move_of_a_host_atom_Å": 1.32, "the_cell's_moment_μB": 0, "highest_filled_orbital": {"eV": -0.13, "percent_on_the_guest": 3}, "lowest_empty_orbital": {"eV": 0.65, "percent_on_the_guest": 1}}}}, "DD-RSH-CAM": {"moments_and_shares": "Hirshfeld's and Voronoi's, in our DFT code", "by_charge": {"+3": {"nearest_atoms_Å": {"Te": [2.85, 2.87, 2.88, 2.9, 2.91, 2.91], "Sb": [3.5, 3.51]}, "largest_move_of_a_host_atom_Å": 0.33, "the_cell's_moment_μB": 0, "highest_filled_orbital": {"eV": -0.33, "percent_on_the_guest": 1}, "lowest_empty_orbital": {"eV": 0.49, "percent_on_the_guest": 6}}, "-1": {"nearest_atoms_Å": {"Te": [2.56, 3.25], "Sb": [2.7, 2.71]}, "largest_move_of_a_host_atom_Å": 1.31, "the_cell's_moment_μB": 0, "highest_filled_orbital": {"eV": -0.14, "percent_on_the_guest": 4}, "lowest_empty_orbital": {"eV": 0.47, "percent_on_the_guest": 1}}}}}, "structure": {"host": {"relaxed_in": "r²SCAN+rVV10", "relaxed_by": "our DFT code", "cell": {"a": 4.286, "c": 30.922}, "sites": [["Sb", "6c", 0, 0, 0.3973], ["Te", "3a", 0, 0, 0], ["Te", "6c", 0, 0, 0.2145]], "starting_structure": "a measured one from the Crystallography Open Database"}, "defect_in_r²SCAN+rVV10": {"supercell_vectors_Å": [[10.716, -3.712, 0.0], [-4.286, 2.475, -10.307], [0.0, 14.849, 0.0]], "the_16_nearest_atoms_from_the_guest_by_charge_Å": {"+3": [["Te", 2.01, -1.28, -1.58], ["Te", 2.01, 1.27, 1.6], ["Te", -2.05, -1.24, -1.59], ["Te", -0.06, -2.39, 1.64], ["Te", -2.06, 1.31, 1.59], ["Te", 0.03, 2.42, -1.62], ["Sb", 0.04, -0.03, -3.49], ["Sb", -0.08, 0.06, 3.5], ["Te", 4.25, 2.54, -1.4], ["Te", -4.29, -2.51, 1.41], ["Te", 4.3, -2.48, 1.46], ["Te", -0.08, -4.99, -1.49], ["Te", -4.34, 2.51, -1.45], ["Te", 0.04, 5.01, 1.5], ["Sb", 4.33, 0.12, -3.12], ["Sb", 2.17, -3.7, 3.18]], "-1": [["Te", -1.75, 1.78, 0.59], ["Sb", -0.99, -1.77, -1.79], ["Sb", 1.21, 1.77, -1.65], ["Te", 1.11, -3.05, -0.12], ["Te", 1.15, -0.34, 3.1], ["Te", 3.42, 0.84, -0.03], ["Te", 1.1, -0.51, -3.75], ["Sb", 3.25, -1.73, -1.78], ["Te", -3.19, -2.73, 0.11], ["Sb", -3.3, 2.17, -1.76], ["Te", -3.15, -0.42, 2.98], ["Te", 1.09, 4.47, 0.0], ["Te", -3.18, -0.39, -3.64], ["Te", -0.95, 3.52, 3.23], ["Te", -1.01, 3.27, -3.6], ["Sb", -1.04, -1.66, 4.66]]}}}, "notes": {"on all the methods": ["Charges from +3 to −3 were calculated, in a supercell of 50 atoms whose images lie 11.3 Å apart. There, at one mean-value k-point, away from Γ, VASP relaxed 116 defect structures with PBEsol, and then, with r²SCAN+rVV10, the best at each charge that the defect held. A relaxation stops, often at its first step in the second functional, once it is predicted to gain under 4 meV more in the first or 8 meV in the second (16 after its first step), and that gain is counted. One that runs out of steps may have up to 50 meV left. The size correction (after Kumagai and Oba) uses a static permittivity of 32 to over 200 by axis. Across a direct gap of only 0.29 eV that permittivity may be too large, and so the correction too small. It may also be unconverged. Of the structures in PBEsol, 60 began from random places, at charges of +3, +1, 0, −1 and −3, and 22 of these came to no usable end. Where PBEsol left other forms near the best there, the lowest few were relaxed in r²SCAN+rVV10 too. Last, four in PBEsol began from the best structure of a nearby charge. That stage, with its finds carried to nearby charges, lowered the first supercell's own state by 0.06 eV at +1 and 0.07 eV at 0. Since the first supercell's size can decide between close structures, three more of them, at charges of +3 and −1, were relaxed in r²SCAN+rVV10 in a larger one too. No clearly lower state came of that.", "Only its likeliest places and some random ones were calculated, so a lower one may have been missed.", "A guest that takes a host atom's site, and leaves that atom between the others, can count as this defect too, but the search often misses such forms. The values aren't compared with those of the two as separate defects, which may cost less.", "Only the nearest neighbours are listed, so longer bonds may be left out.", "Every value leaves out spin–orbit coupling, which in r²SCAN+rVV10 narrows the host's gap by 0.16 eV (59%).", "The host was relaxed with its symmetry kept. On a coarser k-mesh that both codes took, VASP's gap with the supercell's PAW files differs from our DFT code's in HSE06 by −0.080 eV (−18.4%), and in DD-RSH-CAM by −0.078 eV (−27.9%). The conduction-band bottom is set by our DFT code's gap, so depths below it from VASP's cells would change by as much against VASP's own.", "DD-RSH-CAM's share of exact exchange comes from the electronic permittivity in r²SCAN, and wasn't made self-consistent. Fitted to the screening in the random-phase approximation on r²SCAN's bands, its inverse range is 1.18 Å⁻¹.", "Spin–orbit coupling closes the host's gap in r²SCAN, or nearly does, and may invert its bands, so that gap's change may understate how far the edges move.", "The search can still miss a lower structure. In 91 settled defects of a random sample, twelve further random starting structures at each charge that they held lowered the least energy at some Fermi level by over 0.1 eV in 11, in r²SCAN's first supercell. The median of those falls was 0.4 eV (17% of the gap), and the largest 1.9 eV. Counting unstable charges too, 27 of 424 states fell by over 0.1 eV. This record's values include no such further random structures.", "At a charge of +1 and 0, the stage with random starts replaced the search's earlier state, for a gain of under 0.5 eV. That earlier state didn't go on to any larger supercell or hybrid, where it could be the lower. ", "To scale any error here, 0.1 eV is 23% of this crystal's gap in HSE06. The tests and other runs of ours that the methods' notes cite mostly used earlier builds of the programs."], "on r²SCAN+rVV10": ["Aligned by the mean electrostatic potential, HSE06's valence-band top lies 0.16 eV below r²SCAN+rVV10's, and its conduction-band bottom 0.02 eV above r²SCAN+rVV10's, whose gap is 0.26 eV with the supercell's settings. Unless it is said below, a deep level stays put while those edges move, so its depth changes by that edge's shift.", "With r²SCAN+rVV10, VASP also relaxed the states that are stable or nearly so in a larger supercell, of 95 atoms whose images lie 14.9 Å apart, and corrected them likewise. That changed their energies by +0.30 eV at +3, +0.11 eV at +1, +0.06 eV at 0 and +0.10 eV at −1. In that cell they and the perfect crystal were last relaxed with four k-points in place of one, which by itself changed their energies by up to 0.21 eV. The results include those changes, while the structures are the first cell's. Any other charge takes the change of the nearest one that was repeated. Counting from the valence-band top, the first cell alone gave (+3/−1) at 0.18 eV. A still larger cell might move the formation energy by up to as much again, either way.", "The level (+3/−1) takes more than one electron at once (negative U), and there the charge +2 lies 0.29 eV higher by a hydrogen-like estimate, +1 lies 0.04 eV higher and 0 lies 0.08 eV higher.", "At a charge of −1, it has 1 Te at 2.56 Å and 2 Sb at 2.70 Å, and one Te atom has moved 1.3 Å away from it, and two Te have formed a bond of 3.27 Å. At a charge of +3, it has 6 Te at 2.86 to 2.91 Å.", "At a charge of +1 it or the atoms near it can rearrange, but the best such structure that was found misses being stable by 0.04 eV where it comes nearest: it has 3 Te at 2.57 to 3.03 Å and 1 Sb at 2.73 Å, and one Te atom has moved 0.9 Å away from it.", "That near the valence-band top, and at so high a charge, (+3/−1) may not lie in the gap at all, given the error of the correction for the cell's size. The search stops at a charge of +3, though the defect may have more electrons to lose. So a level may be missing, and the formation energy too high where the Fermi level is low.", "The chemical potentials rest on energies at 0 K in r²SCAN+rVV10, by our DFT code, of the elements, the host and any competing phases, each relaxed within its symmetry and searched for lower magnetic states in small cells. Those phases were picked from lists of known and predicted crystals by earlier calculations and learned potentials' estimates, so one may have been missed. Unmeasured cells that seem to be only the host with a little of the guest weren't counted."], "on HSE06": ["Our DFT code then relaxed the perfect cell and five of the defect's structures in HSE06, on the same lattice but without dispersion forces. The perfect cell's atoms moved by up to 0.03 Å, which gained 0.04 eV, and the defect's structures were given the same moves beforehand. The valence-band top and the gap of 0.47 eV are HSE06's by our DFT code for the crystal's own cell, whose atoms were relaxed likewise, but on a k-mesh and with its symmetry kept. That widened the gap by 0.04 eV.", "At each structure's end our DFT code searched for a lower electronic state, with the net spin free. The atoms were held in that search, so it can miss a state that is lower only once they have moved. For the states that count it found none more than 0.03 eV lower.", "With r²SCAN+rVV10, VASP also relaxed the states that are stable or nearly so in a larger supercell, of 95 atoms whose images lie 14.9 Å apart, and corrected them likewise. That changed their energies by +0.30 eV at +3, +0.11 eV at +1, +0.06 eV at 0 and +0.10 eV at −1. In that cell they and the perfect crystal were last relaxed with four k-points in place of one, which by itself changed their energies by up to 0.21 eV. HSE06 wasn't run in that cell, and its energies at those charges are given the same changes. Any other charge takes the change of the nearest one that was repeated.", "As the Fermi level rises through the gap, the defect's charge goes from +3 to −1. (+3/−1) lies 0.13 eV above the valence-band top and 0.34 eV below the conduction-band bottom. It takes more than one electron at once (negative U), and there the charge +2 lies 0.33 eV higher by a hydrogen-like estimate, +1 lies 0.03 eV higher and 0 lies 0.13 eV higher by a hydrogen-like estimate.", "Counting from the valence-band top, the study from r²SCAN+rVV10's energies, in HSE06's gap of 0.43 eV on r²SCAN's structure, has (+3/−1) at 0.13 eV.", "At a charge of −1, it has 1 Te at 2.55 Å and 2 Sb at 2.68 Å, and one Te atom has moved 1.3 Å away from it, and two Te have formed a bond of 3.29 Å. At a charge of +3, it has 6 Te at 2.85 to 2.91 Å.", "At a charge of +1 it can rearrange, but the best such structure that was found misses being stable by 0.03 eV where it comes nearest: it has 3 Te at 2.55 to 3.11 Å and 1 Sb at 2.73 Å, and one Te atom has moved 0.9 Å away from it.", "The defect's own relaxation in HSE06 gained 0.02 eV at +3, 0.05 eV at +1, 0.02 eV at 0, 0.03 eV at −1 and 0.11 eV at −3.", "That near the valence-band top, and at so high a charge, (+3/−1) may not lie in the gap at all, given the error of the correction for the cell's size. The search stops at a charge of +3, though the defect may have more electrons to lose. So a level may be missing where the Fermi level is low."], "on DD-RSH-CAM": ["Our DFT code then relaxed the perfect cell and six of the defect's structures in DD-RSH-CAM, on the same lattice but without dispersion forces. The perfect cell's atoms moved by up to 0.01 Å, which gained 0.00 eV, and the defect's structures were given the same moves beforehand. The valence-band top and the gap of 0.28 eV are DD-RSH-CAM's by our DFT code for the crystal's own cell, whose atoms were relaxed likewise, but on a k-mesh and with its symmetry kept. That hardly changed the gap. DD-RSH-CAM's share of exact exchange falls from 100% at short range to 3% at long range, which is the inverse of the crystal's electronic permittivity, and is half way between at 0.4 Å.", "At each structure's end our DFT code searched for a lower electronic state, with the net spin free. The atoms were held in that search, so it can miss a state that is lower only once they have moved. For the states that count it found none more than 0.03 eV lower.", "At a charge of −3 the defect was also relaxed from the structure and spin that it has in HSE06, which gave the state that counts, whose gain on relaxing is from there.", "With r²SCAN+rVV10, VASP also relaxed the states that are stable or nearly so in a larger supercell, of 95 atoms whose images lie 14.9 Å apart, and corrected them likewise. That changed their energies by +0.30 eV at +3, +0.11 eV at +1, +0.06 eV at 0 and +0.10 eV at −1. In that cell they and the perfect crystal were last relaxed with four k-points in place of one, which by itself changed their energies by up to 0.21 eV. DD-RSH-CAM wasn't run in that cell, and its energies at those charges are given the same changes. Any other charge takes the change of the nearest one that was repeated.", "As the Fermi level rises through the gap, the defect's charge goes from +3 to −1. (+3/−1) lies 0.04 eV above the valence-band top and 0.24 eV below the conduction-band bottom. It takes more than one electron at once (negative U), and there the charge +2 lies at most 0.12 eV higher (as −1 with free holes), +1 lies 0.06 eV higher and 0 lies 0.04 eV higher by a hydrogen-like estimate.", "Counting from the valence-band top, the study from r²SCAN+rVV10's energies, in HSE06's gap of 0.4 eV, has (+3/−1) at 0.13 eV. That puts (+3/−1) 0.30 eV below HSE06's conduction-band bottom.", "At a charge of −1, it has 1 Te at 2.56 Å and 2 Sb at 2.71 Å, and one Te atom has moved 1.3 Å away from it, and two Te have formed a bond of 3.27 Å. At a charge of +3, it has 6 Te at 2.85 to 2.91 Å.", "At a charge of +1 it can rearrange, but the best such structure that was found misses being stable by 0.06 eV where it comes nearest: it has 3 Te at 2.58 to 3.05 Å and 1 Sb at 2.74 Å, and one Te atom has moved 0.9 Å away from it.", "The defect's own relaxation in DD-RSH-CAM gained 0.01 eV at +3, 0.01 eV at +1, 0.01 eV at 0, 0.01 eV at −1 and 0.04 eV at −3.", "That near the valence-band top, and at so high a charge, (+3/−1) may not lie in the gap at all, given the error of the correction for the cell's size. The search stops at a charge of +3, though the defect may have more electrons to lose. So a level may be missing where the Fermi level is low."]}, "run_times": ["HSE06 single point, with a search for lower states, in our DFT code (50 atoms): 193 s on 8 vCPUs (AMD EPYC).", "HSE06 relaxation, with a search for lower states, in our DFT code, 6 runs (50 to 51 atoms): 161 to 1,015 s each on 8 vCPUs (AMD EPYC, Intel Xeon).", "HSE06 band edges of the host in our DFT code (5 atoms): 8 s on 16 vCPUs (AMD EPYC).", "HSE06 relaxation of the host's own cell in our DFT code (5 atoms): 22 s on 8 vCPUs (Intel Xeon).", "HSE06 band edges of the host in our DFT code (5 atoms): 18 s on 8 vCPUs (Intel Xeon).", "DD-RSH-CAM single point, with a search for lower states, in our DFT code (50 atoms): 222 s on 8 vCPUs (AMD EPYC).", "DD-RSH-CAM relaxation, with a search for lower states, in our DFT code, 7 runs (50 to 51 atoms): 157 to 828 s each on 8 vCPUs (AMD EPYC, Intel Xeon).", "DD-RSH-CAM band edges of the host in our DFT code (5 atoms): 7 s on 16 vCPUs (AMD EPYC).", "DD-RSH-CAM relaxation of the host's own cell in our DFT code (5 atoms): 43 s on 8 vCPUs (Intel Xeon).", "DD-RSH-CAM band edges of the host in our DFT code (5 atoms): 16 s on 8 vCPUs (AMD EPYC).", "HSE06 single point of a reference in our DFT code (2 atoms): 28 s on 8 vCPUs (AMD EPYC).", "r²SCAN+rVV10 single point, with a search for lower states, in our DFT code, 3 runs (50 to 51 atoms): 66 to 142 s each on 8 vCPUs (Intel Xeon).", "r²SCAN+rVV10 single point of a reference in our DFT code (2 atoms): 8 s on 8 vCPUs (Intel Xeon)."]}